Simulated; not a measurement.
{"material": "rock-salt MgO with 1 Be for Mg in 16 formula units, as a (111) film clamped to the lattice of TiN", "wanted": "its permittivity, soft modes and gap, as a capacitor's dielectric", "series": ["rock-salt MgO with 1 Be for Mg in 16 formula units, as a (hkl) film clamped to the lattice of TiN: the film's plane changes", "rock-salt MgO with 1 Be for Mg in 16 formula units, as a (111) film clamped to the lattice of an electrode: the electrode changes", "rock-salt MgO with n times 1 Be for Mg, with its cations in a quasi-random order, as a (111) film clamped to the lattice of TiN: the share changes"], "method": "Plane-wave PAW DFT in VASP 6.6.1 (a patched build, r10), at 0 K and without spin, in a neutral periodic cell, Mg₁₅BeO₁₆. It has a cutoff of 600 eV, mostly the GW potentials, a correction for Pulay stress, and 16 k-points, moved a quarter of a step off Γ. The learned potential PET-MAD searched for distortions from 33 shaken starts, and PBEsol relaxed its lowest 2 minima and went on from the lowest. Each functional relaxed the atoms and the lattice itself, and went on downhill wherever a vibration at Γ was unstable, alone or with a strain, whose stiffness was taken from the learned potential. So only distortions with this cell's period were tried. The film is a bulk cell with no surfaces, which can stretch and shear out of its plane. Its strain is counted from the stress-free cell's lattice in the same functional, with the shear that its dopants' order gives it, and is positive in tension. The electrode gives only its lattice, which is relaxed in that functional without spin. The misfit is between the two crystals' lattices, each averaged to its ideal phase's symmetry. Force constants are by central differences: along all 93 directions in PBEsol, and along the soft and polar ones (5 in r²SCAN+rVV10 and 4 in the LDA) in the others, with PBEsol's between the rest. Optical permittivities and Born charges are by perturbation theory, which VASP doesn't have for meta-GGAs. So each permittivity that is labelled r²SCAN+rVV10 has that functional's structure and forces, but PBEsol's optical part and Born charges on that structure. For fields of 1 MV/cm, the atoms are relaxed at fixed strain under the field's forces on their zero-field Born charges, with the symmetry that the field leaves. Gaps are on a finer mesh through Γ. A hybrid's is for the r²SCAN+rVV10 structure, as PBEsol's gap there plus the hybrid's change from it on a coarse mesh. The dielectric-dependent hybrid is PBE0 with its share of exact exchange set to 1 over PBEsol's mean optical permittivity there.", "definitions": "Permittivities are relative and at fixed strain, for one domain with classical ions at 0 K, and have no part from moving walls, hopping defects or carriers. a, b and c are the conventional axes of the ideal rock-salt structure, as this cell deforms them. Where it shears them, values along a, b and c are along the three perpendicular directions that lie nearest to them. A mean is a third of the trace. A numerical range is for every force constant being 0.1 eV/Å² stiffer or softer, and a permittivity is given as over a value where a direction that carries a dipole is too flat to resolve. The permittivity between two fields is the change in electric displacement over the change in field, each applied to the relaxed cell. An axis's soft mode is the lowest transverse vibration that gives at least a tenth of the ions' permittivity along it, or else the one that gives most. Where several give about a tenth, a slight change in the forces can change which that is. Even with no strain, a film's plane can split equal vibrations, and so their share. A negative frequency is an imaginary one. A polar distortion is one that allows a polarisation which the ions on their ideal sites wouldn't, and may be only a dopant's off-centring. Shifts are from the nearest ideal sites, less the anions' mean shift. Their polarisation has no part from the electrons, and includes that of the atoms that move around a dopant or vacancy, which isn't ferroelectricity. Space groups hold within 0.012 Å, and coordinations are Hoppe's effective ones. A cell's framework is the bonds of the cations on Mg's sites, up to 1.3 times each one's mean length. The cell counts as its phase while it keeps most of the ideal framework's bonds, gains few others, and keeps roughly its shape, so it may be tilted, distorted, or rebuilt around a dopant.", "known_errors": ["Against measurements, where the first method is judged by marks that were set beforehand. In these checks alone, a cell with any polar distortion counts as having a 1/ε of 0, since none of the measured crystals is ferroelectric.", "1/ε of rock-salt oxides at room temperature, in r²SCAN+rVV10, PBEsol and the LDA: 4 values are off by a mean 20%, 32% and 29%, or with signs −18%, −32% and −27% (mark 20%). That passes.", "1/ε between undoped oxides or their axes, in r²SCAN+rVV10, PBEsol and the LDA: 20 changes are off by 23%, 24% and 26% of their mean size (mark 50%); the sign is right in 20, 20 and 20 of 20 (mark 80%). That passes. Scored again afterwards, with each polar cell's own permittivity: 20 changes are off by 24%, 26% and 26% of their mean size; the sign is right in 20, 19 and 20 of 20.", "1/ε with doping or alloying, in rutile, perovskites and MgO, where Al in rutile has only a sign, in r²SCAN+rVV10, PBEsol and the LDA: 7 changes are off by 132%, 122% and 136% of their mean size (mark 50%); the sign is right in 8, 5 and 7 of 10 (mark 80%). That misses. Scored again afterwards, with each polar cell's own permittivity: 7 changes are off by 62%, 72% and 63% of their mean size; the sign is right in 8, 6 and 7 of 10.", "Anatase's soft mode under strain, with no measurement on strained rutile, in r²SCAN+rVV10, PBEsol and the LDA: 3 changes are off by 113%, 121% and 62% of their mean size (mark 50%); the sign is right in 3, 3 and 3 of 3 (mark 100%). That misses.", "The permittivity in a field has no check against measurements for such oxides.", "Undoped oxides' soft modes at room temperature, in r²SCAN+rVV10, PBEsol and the LDA: 11 values are off by a mean 17%, 27% and 15%, or with signs −14%, −27% and −9% (mark 15%). That misses.", "Lattice constants from rutile to RuO₂, IrO₂ and SnO₂, in r²SCAN+rVV10, PBEsol and the LDA: 6 changes are off by 10%, 17% and 16% of their mean size (mark 20%); the sign is right in 6, 6 and 6 of 6 (mark 100%). That passes.", "Undoped oxides' lattice constants at room temperature, in r²SCAN+rVV10, PBEsol and the LDA: 12 values are off by a mean 0.2%, 0.3% and 1.2%, or with signs −0.2%, −0.3% and −1.2% (mark 0.5%). That passes.", "Undoped oxides' optical permittivity, which for the first method is PBEsol's on its structure, in r²SCAN+rVV10, PBEsol and the LDA: 7 values are off by a mean 15%, 16% and 15%, or with signs 15%, 16% and 15% (mark 10%). That misses.", "Undoped oxides' gaps, mostly optical ones, in HSE06, the dielectric-dependent hybrid, r²SCAN+rVV10, PBEsol and the LDA: 18 values are off by a mean 8%, 6%, 29%, 42% and 40%, or with signs −2.6%, 3.0%, −29%, −42% and −40% (mark 10%); 11 changes are off by 38%, 20%, 38%, 48% and 43% of their mean size (mark 50%); the sign is right in 10, 11, 10, 9 and 10 of 11 (mark 80%). That passes.", "Measured films of about Mg₁₃Be₃O₁₆ have a permittivity of 18 (Lee and others), nearly twice MgO's, which this method misses: r²SCAN+rVV10 gives about 9.6, against MgO's 9.5.", "A finer k-mesh moved a soft mode's force constant by up to 0.1 eV/Å² in rutile, anatase and SrTiO₃, which is about 3% of a permittivity of 100, and 30% of one of 1,000. Equivalent axes can differ by as much. Four cases were repeated whole on finer meshes, which moved their gaps by under 1%.", "In the first 63 repeats in Quantum ESPRESSO, with other potentials, PBEsol's 1/ε differed by a median 3%. Soft crystals differed more: KTaO₃'s permittivity was about 330 here and 2,500 there, and BaO's 109 and 75.", "A doped cell is one arrangement, and not an average over them. So the arrangement, and the cell's shape, can decide the sign of a change, and of a trend with the share.", "The learned potential slightly favours polar forms. Of the first 135 cells that were searched again from another seed, two ended lower, by 1 and 4 meV per formula unit. "], "static_permittivity_normal_to_the_film": {"r²SCAN+rVV10": 10.0, "PBEsol": 10.4, "LDA": 9.91}, "static_permittivity_along_a_b_c": {"r²SCAN+rVV10": [10.2, 10.1, 10.2], "PBEsol": [10.5, 10.5, 10.5], "LDA": [10.1, 10.0, 10.1]}, "mean_static_permittivity": {"r²SCAN+rVV10": 10.1, "PBEsol": 10.5, "LDA": 10.1}, "principal_static_permittivities": {"r²SCAN+rVV10": [9.94, 10.1, 10.4], "PBEsol": [10.3, 10.3, 11.0], "LDA": [9.8, 9.87, 10.5]}, "optical_permittivity_along_a_b_c": {"PBEsol on the r²SCAN+rVV10 structure": [3.2, 3.2, 3.2], "PBEsol": [3.2, 3.2, 3.2], "LDA": [3.14, 3.14, 3.14]}, "normal to the film": {"static_permittivity's_numerical_range": {"r²SCAN+rVV10": [9.96, 10.1], "PBEsol": [10.3, 10.4], "LDA": [9.84, 9.97]}, "permittivity_between_fields_of_±1_MV_per_cm": {"r²SCAN+rVV10": 10.0, "PBEsol": 10.4, "LDA": 9.92}, "polarisation_gained_in_each_field_uC_per_cm2": {"r²SCAN+rVV10": [0.8, 0.8], "PBEsol": [0.83, 0.83], "LDA": [0.79, 0.79]}, "energy_stored_in_each_field_J_per_cm3": {"r²SCAN+rVV10": [0.4, 0.4], "PBEsol": [0.41, 0.42], "LDA": [0.39, 0.4]}}, "soft_mode_along_a_b_c_per_cm": {"r²SCAN+rVV10": [377, 377, 377], "PBEsol": [372, 372, 372], "LDA": [384, 384, 384]}, "its_share_of_the_ions'_permittivity": {"r²SCAN+rVV10": [0.16, 0.17, 0.16], "PBEsol": [0.14, 0.14, 0.14], "LDA": [0.13, 0.13, 0.13]}, "the_cell's_lowest_and_highest_optical_vibration_per_cm": {"PBEsol": [193, 688]}, "gap_eV": {"r²SCAN+rVV10": 5.33, "PBEsol": 4.5, "LDA": 4.79, "HSE06": 6.25, "dielectric-dependent hybrid": 7.64}, "dielectric-dependent_hybrid's_share_of_exact_exchange": 0.313, "space_group": {"r²SCAN+rVV10": "Cm, with a polar distortion", "PBEsol": "Cm, with a polar distortion", "LDA": "Cm, with a polar distortion"}, "a_b_c_A": {"r²SCAN+rVV10": [4.204, 4.202, 4.204], "PBEsol": [4.201, 4.201, 4.201], "LDA": [4.162, 4.161, 4.162]}, "angles_deg": {"r²SCAN+rVV10": [90.8, 90.3, 90.8], "PBEsol": [90.3, 89.9, 90.3], "LDA": [90.5, 90.1, 90.5]}, "volume_per_formula_unit_A3": {"r²SCAN+rVV10": 18.56, "PBEsol": 18.53, "LDA": 18.02}, "mean_polar_shift_of_Mg_along_a_b_c_A": {"r²SCAN+rVV10": [0.019, -0.018, 0.019], "PBEsol": [0.018, -0.018, 0.018], "LDA": [0.017, -0.017, 0.017]}, "polarisation_of_the_ions'_shifts_by_formal_charges_uC_per_cm2": {"r²SCAN+rVV10": 12.2, "PBEsol": 11.2, "LDA": 11.1}, "as_a_film": {"normal_along_a_b_c": [0.58, 0.58, 0.58], "electrode's_a_A": {"r²SCAN+rVV10": [4.224], "PBEsol": [4.204], "LDA": [4.174]}, "strain_of_a_that_sets_the_plane_percent": {"r²SCAN+rVV10": [1.18], "PBEsol": [0.17], "LDA": [0.66]}, "mean_stress_in_the_plane_GPa": {"r²SCAN+rVV10": 4.4, "PBEsol": 0.6, "LDA": 2.5}, "energy_over_the_stress-free_cell_meV_per_formula_unit": {"r²SCAN+rVV10": 6.0, "PBEsol": 0.1, "LDA": 1.8}}, "what_explains_them_in_r²SCAN+rVV10": {"by_element": {"Mg": {"mean_bond_A": 2.1, "shortest_bond_A": 2.026, "coordination": 5.9, "largest_shift_A": 0.1, "mean_PBEsol_born_charge_along_a_b_c_e": [1.97, 1.97, 1.97]}, "Be": {"mean_bond_A": 1.657, "shortest_bond_A": 1.652, "coordination": 3.0, "largest_shift_A": 0.65, "mean_PBEsol_born_charge_along_a_b_c_e": [2.01, 2.0, 2.01]}, "O": {"largest_shift_A": 0.15, "mean_PBEsol_born_charge_along_a_b_c_e": [-1.97, -1.97, -1.97]}}, "framework's_bonds": {"ideal": 96, "lost": 3, "new": 0}, "valence_edge": {"over_the_mean_potential_at_the_oxygen_cores_eV": 121.51, "elements'_shares": {"O": 0.98}}, "conduction_edge": {"over_the_mean_potential_at_the_oxygen_cores_eV": 126.84, "elements'_shares": {"O": 0.5, "Mg": 0.44, "Be": 0.06}}}, "changes": {"from": "rock-salt MgO with 1 Be for Mg in 16 formula units, as a (111) film at 0% biaxial strain", "1000 over the static permittivity normal to the film": {"r²SCAN+rVV10": -3.6, "PBEsol": -0.4, "LDA": -1.4, "methods_agree_on_the_sign": "too close to tell"}, "1000 over the mean static permittivity": {"r²SCAN+rVV10": -3.5, "PBEsol": -0.3, "LDA": -1.1, "methods_agree_on_the_sign": "too close to tell"}, "the permittivity between fields of ±1 MV/cm normal to the film": {"r²SCAN+rVV10": 0.33, "PBEsol": 0.1, "LDA": 0.15, "methods_agree_on_the_sign": "too close to tell"}, "the gap, in eV": {"r²SCAN+rVV10": -0.26, "PBEsol": -0.03, "LDA": -0.14, "HSE06": -0.27, "dielectric-dependent hybrid": -0.29, "methods_agree_on_the_sign": "yes"}}, "r²SCAN+rVV10_structure": {"cell_A": [[4.162, 4.141, 4.162], [4.187, 4.202, -4.245], [-4.219, 4.262, -4.219]], "fractional_positions": {"Mg": "0.2501 0.9936 0.7467; 0.0061 0.2500 0.2450; 0.0065 0.9985 0.0091; 0.9985 0.7454 0.7574; 0.9937 0.5064 0.4903; 0.5064 0.2500 0.7467; 0.2502 0.4944 0.2457; 0.2500 0.7489 0.5017; 0.4946 0.0056 0.4901; 0.7445 0.0069 0.2522; 0.7514 0.2500 0.5018; 0.7550 0.5015 0.7576; 0.4939 0.7546 0.2528; 0.5014 0.4931 0.0091; 0.7489 0.7511 0.0007", "Be": "0.2490 0.2500 0.9165", "O": "0.0020 0.9960 0.5068; 0.0208 0.2500 0.7642; 0.9904 0.5100 0.0005; 0.4777 0.0224 0.9924; 0.2504 0.9900 0.2606; 0.5039 0.4981 0.5069; 0.9959 0.7521 0.2527; 0.2502 0.4776 0.7648; 0.2498 0.2500 0.5002; 0.5100 0.2500 0.2611; 0.7520 0.0019 0.7550; 0.4980 0.7479 0.7548; 0.2502 0.7494 0.0016; 0.7480 0.5040 0.2528; 0.7508 0.2500 0.0015; 0.7496 0.7506 0.5009"}}, "run_times": ["a search with the learned potential PET-MAD, 3 runs (8 to 32 atoms): 23 to 60 s each on 16 vCPUs (AMD EPYC, Intel Xeon).", "PBEsol relaxation in VASP, 5 runs (32 atoms): 66 to 150 s each on 32 vCPUs (AMD EPYC, Intel Xeon).", "PBEsol forces on displaced atoms in VASP, 11 runs (32 atoms): 311 to 604 s each on 32 vCPUs (AMD EPYC, Intel Xeon).", "PBEsol relaxation in VASP (8 atoms): 242 s on 16 vCPUs (AMD EPYC).", "r²SCAN+rVV10 relaxation in VASP, 2 runs (32 atoms): 354 to 785 s each on 32 vCPUs (AMD EPYC, Intel Xeon).", "PBEsol permittivity and Born charges by perturbation theory in VASP, 3 runs (32 atoms): 313 to 356 s each on 32 vCPUs (AMD EPYC).", "r²SCAN+rVV10 forces on displaced atoms in VASP, 8 runs (32 atoms): 285 to 684 s each on 32 vCPUs (AMD EPYC, Intel Xeon).", "r²SCAN+rVV10 relaxation in VASP (8 atoms): 572 s on 16 vCPUs (AMD EPYC).", "r²SCAN+rVV10 relaxation under constant forces in VASP, 2 runs (32 atoms): 402 to 483 s each on 32 vCPUs (AMD EPYC, Intel Xeon).", "r²SCAN+rVV10 levels on a fine mesh in VASP (32 atoms): 120 s on 32 vCPUs (AMD EPYC).", "PBEsol relaxation under constant forces in VASP, 2 runs (32 atoms): 103 to 194 s each on 32 vCPUs (AMD EPYC).", "PBEsol levels on a fine mesh in VASP, 3 runs (32 atoms): 75 to 111 s each on 32 vCPUs (AMD EPYC, Intel Xeon).", "LDA relaxation in VASP, 2 runs (32 atoms): 95 to 99 s each on 32 vCPUs (AMD EPYC, Intel Xeon).", "LDA forces on displaced atoms in VASP, 2 runs (32 atoms): 153 to 343 s each on 32 vCPUs (Intel Xeon).", "LDA relaxation in VASP (8 atoms): 211 s on 16 vCPUs (AMD EPYC).", "LDA permittivity and Born charges by perturbation theory in VASP (32 atoms): 270 s on 32 vCPUs (AMD EPYC).", "LDA relaxation under constant forces in VASP, 2 runs (32 atoms): 79 to 110 s each on 32 vCPUs (AMD EPYC).", "LDA levels on a fine mesh in VASP (32 atoms): 72 s on 32 vCPUs (Intel Xeon).", "HSE06 single point in VASP, 2 runs (32 atoms): 647 to 1,023 s each on 32 vCPUs (AMD EPYC).", "dielectric-dependent hybrid single point in VASP (32 atoms): 490 s on 32 vCPUs (AMD EPYC)."]}